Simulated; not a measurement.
{"formula": "Sc2Co21B6", "space_group": "Fm-3m", "property": "magnetocrystalline anisotropy and orbital moments", "method": {"name": "r²SCAN with spin–orbit coupling, by second variation with a local stand-in for r²SCAN's exchange–correlation kernel in the spins' response", "program": "dft", "known_error": "We haven't tested its orbital moments against measurements."}, "notes": ["Orbital moments are means over a site's atoms, within atomic spheres, in second variation, and positive where parallel to the atom's spin.", "The finest k-mesh has 125 points, with 162 empty bands and a smearing of 0.1 eV.", "An element's sites are numbered as they come in the structure.", "The remaining notes are on the crystal's structure and ground state.", "r²SCAN puts the magnetic metals Cr, Fe and Co too low in energy beside many of their compounds, so one that has been made can seem unstable, most of all where that element is among its competing phases.", "r²SCAN can give a metal moments that are too large, or that the real one lacks, and can choose the wrong order."], "values": {"anisotropy_constant_MJ_per_m3": null, "spin_magnetisation_T": 1.16, "orbital_moments_μB": {"spins along a": {"Sc": -0.007, "Co1": 0.093, "Co2": 0.062, "Co3": 0.067}}}, "structure": {"cell": {"a": 10.526}, "sites": [["Sc", "8c", 0.25, 0.25, 0.25], ["Co", "4a", 0, 0, 0], ["Co", "32f", 0.3868, 0.3868, 0.3868], ["Co", "48h", 0, 0.1719, 0.1719], ["B", "24e", 0.2684, 0, 0]], "relaxed_in": "r²SCAN", "starting_structure": "a calculated one from the Materials Project"}, "ground_state": {"method": "r²SCAN", "program": "dft", "energy_above_hull_meV_per_atom": 43, "magnetic_order": "ferromagnetic"}, "notes_on_the_results": {"notes": ["Spin–orbit coupling is added to the collinear state by second variation. In r²SCAN the spin moments within atomic spheres are Sc −0.26, Co1 2.12, Co2 1.26, Co3 1.66, B −0.10 μB.", "The crystal and its order are cubic, so to second order in the coupling no direction is favoured. The fourth-order constant that is left isn't calculated. In a metal it is usually some hundredths of a MJ/m³, but can be much more where an atom has a large orbital moment."]}, "run_times": {"this_property": ["r²SCAN single point with force-theorem magnetic anisotropy (29 atoms, 5×5×5 k-mesh, spin-polarised): 60 s on 16 vCPUs (AMD EPYC)."]}}